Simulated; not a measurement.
{"formula": "Ac2UNpO8", "space_group": "P-1", "property": "effective masses", "method": {"name": "r²SCAN without spin–orbit coupling or phonons, as the bare bands' conductivity masses, averaged over each edge's carriers at 300 K", "program": "The DFT code and BoltzTraP2 26.3.1"}, "notes": ["A carrier's mass is the harmonic mean over directions.", "The distance to the next band is the least at one k-point, among the states within 0.1 eV of the edge.", "A density-of-states mass is that of one band with both spins which would hold as many carriers.", "The moments are held in their order, which a real crystal may have lost at 300 K. Another order, even of nearly the same energy, can halve or double a heavy mass.", "Values are capped at 50 mₑ. A heavier mass is only rough, and the interpolation's noise can make it far too light.", "In reality an actinide's 5f bands are much changed by spin–orbit coupling and by correlation, which are left out, so the figures for any edge that is made of them are only a rough guide.", "Coordinates of k are in the reciprocal axes of the conventional cell.", "The remaining notes are on the crystal's structure and ground state.", "A partly filled 5f shell has several states in r²SCAN, and a calculation can end in one that is up to 0.1 eV per atom above the lowest, with another gap and another ranking of the magnetic orders.", "The ground state's moments on uranium and neptunium are the spins alone, without the orbital moments that spin–orbit coupling brings. The real moments on uranium and neptunium, and their order, may be quite different, or they may vanish.", "r²SCAN puts the filled 5f levels of uranium and neptunium too high and the empty ones too low, so the real gap may be much wider than r²SCAN's, as it was by 1.5 to 2 eV in our tests of three dioxides.", "With spin–orbit coupling a gap in r²SCAN is usually too narrow, so it needn't be nearer the real one than the gap without.", "r²SCAN can choose the wrong magnetic order, or give one to a crystal that really has none."], "caution": "Some of these results are doubtful; see the notes after them.", "structure": {"cell": {"a": 3.995, "b": 5.75, "c": 7.984, "alpha": 85.36, "beta": 89.42, "gamma": 85.31}, "sites": [["Ac", "2i", 0.5004, 0.4995, 0.2498], ["U", "1a", 0, 0, 0], ["Np", "1b", 0, 0, 0.5], ["O", "2i", 0.0387, 0.2184, 0.2764], ["O", "2i", 0.0361, 0.2231, 0.7784], ["O", "2i", 0.4421, 0.7809, 0.4813], ["O", "2i", 0.4464, 0.778, 0.9816]], "relaxed_in": "r²SCAN", "starting_structure": "a calculated one from the Alexandria database"}, "values": {"electron_mass_mₑ": 30, "electron_masses_by_direction_mₑ": {"at 6° from c": 17, "at 9° from [1−10]": 33, "at 16° from [110]": "over 50"}, "electron_density_of_states_mass_mₑ": 11, "effective_density_of_conduction_states_at_300_K_per_cm3": 9.1e+20, "conduction_bottom_at": "zone-boundary point k = (0, 0.5, 0.5)", "distance_to_the_next_conduction_band_of_its_spin_eV": 0.0, "distance_to_the_conduction_bottom_of_the_other_spin_eV": 0.32, "hole_mass_mₑ": 32, "hole_masses_by_direction_mₑ": {"at 14° from [111]": 29, "at 17° from [11−1]": 33, "at 9° from [1−10]": 36}, "hole_density_of_states_mass_mₑ": 14, "effective_density_of_valence_states_at_300_K_per_cm3": 1.3e+21, "valence_top_at": "near k = (0.13, 0.06, 0.5)", "distance_to_the_next_valence_band_of_its_spin_eV": 0.47, "distance_to_the_valence_top_of_the_other_spin_eV": 1.84}, "ground_state": {"method": "r²SCAN", "program": "dft", "energy_above_hull_meV_per_atom": 65, "magnetic_order": "ferromagnetic", "kind_of_order_is_decided_in_this_method": false}, "notes_on_the_results": {"notes": ["Electrons, whose edge lies at the zone-boundary point k = (0, 0.5, 0.5): 17.4 mₑ at 6° from c, 33.0 at 9° from [1−10] and 87 at 16° from [110], with a harmonic mean of 30.2. Their density-of-states mass, that of one band with both spins which would hold as many carriers as all their valleys do, is 11.0 mₑ. At the edge's own wavevector, the next band of its spin lies 0.42 eV higher. Among the states within 0.1 eV of the edge, that vertical distance falls to zero. The other spin's edge lies about 0.32 eV higher.", "HSE06 puts the conduction bottom at zone-boundary point k = (0.5, 0.5, 0), so the electrons' masses may differ from these.", "The gap of these bands, 0.66 eV, is well under HSE06's, 2.56, so their edges may be other states than the real ones, or have other shapes.", "The remaining notes are on the crystal's structure and ground state.", "The magnetic order is undecided, since the lowest states are too close to rank with confidence."], "on_the_method": {"known_error": "We have no test on magnets or on bands as narrow as its electrons' and holes', whose masses depend strongly on the functional, and whose real carriers often hop as small polarons."}}, "run_times": {"this_property": ["r²SCAN single point with band energies, 5 runs (12 atoms, 240 k-points, spin-polarised): from 92 s (bands at 250 k-points) to 2.6 min (bands at 320 k-points) on 16 vCPUs (Intel Xeon), summing to 10 min.", "BoltzTraP2, band interpolation and Boltzmann transport (12 atoms, 6 bands, 358 irreducible k-points): 7 s on 4 vCPUs (AMD EPYC).", "Together these used 2.8 vCPU-hours."]}}